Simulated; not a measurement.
{"reaction": "Ta(OtBu)5 + H2O → Ta(OH)(OtBu)4 + tBuOH", "what": "Exchange of OtBu in pentakis(tert-butoxo)tantalum with H2O, in the gas", "ligands": {"OtBu": "tert-butoxo", "OH": "hydroxo"}, "about": "Each species is calculated as one uncharged molecule in vacuum, in its lowest form found, whatever its form in a real solid, liquid or vapour. Molecules are chosen to fill series, and some have never been made.", "series": ["Exchange of X in TaX5 with H2O, in the gas", "Exchange of OtBu in Ta(OtBu)5 with a co-reactant, in the gas"], "method": {"program": "The DFT code, in Gaussian basis sets, with all electrons and scalar relativity (X2C).", "structures": "Shapes, conformers and spins were searched with the learned potential OrbMol-v2. The lowest few of each spin were then relaxed in PBE0-D3(BJ), which also gave the harmonic vibrations. That used x2c-TZVPPall on C and H, and the energies' basis on other atoms.", "energies": "Single points on those structures, each with a search for lower electronic states, in x2c-TZVPPall (quadruple zeta from K on) with added diffuse functions, and with no counterpoise correction. Open shells are unrestricted, and so is a singlet where that lowers it. Each species has the spin that is lowest in ωB97M-V, which is the main method. ωB97M(2) is a double hybrid.", "thermal_terms": "An ideal gas at 1 bar, of rigid rotors with PBE0-D3(BJ)'s unscaled harmonic vibrations. The entropy of modes under about 100 cm⁻¹ is damped by Grimme's formula. Only one conformer counts, so entropies and free energies of floppy molecules are rough. All the methods share these terms, and the spin–orbit shift.", "charges_and_bond_orders": "Intrinsic charges and spin populations come from the DFT code's own form of intrinsic atomic orbitals, and bond orders are Wiberg–Mayer indices in similar orbitals.", "spin_orbit_coupling": "Its shift is that of self-consistent two-component PBE0, in a triple-zeta basis with spin–orbit core potentials on heavy atoms. A light degenerate radical has its first-order lowering instead, and a free F, Cl or Br atom has its hydride's shift plus that lowering (an atom's from the DFT code's built-in PBE atom)."}, "check_against_measurements": "This reaction counts as unchecked, as the check had too few cases like it. On 30 measured exchange enthalpies (nearly all the mean, per ligand, of replacing all of a centre's halides, methyls or hydrides with HF or water), ωB97M-V is off by a mean of 5 kJ/mol (11%), and passes the marks that were set beforehand.", "check_of_the_search": "Of 139 random reactions that were searched again, with 2.5 times the effort and other random starts, 0 of 263 species and 2 of 32 saddles came out over 4 kJ/mol lower. The largest fall in a barrier was 41 kJ/mol (13%). The reaction enthalpies moved by a mean of 0.1 kJ/mol (0.04%). That leaves out 1 whose repeat hadn't ended.", "products_less_reactants": {"enthalpy_at_298_K_kJ_per_mol": {"ωB97M-V": 8.3, "PBE0-D3(BJ)": 4.9, "r²SCAN-D4": -0.4, "ωB97M(2)": 7.1}, "agreement": "The 4 values leave its sign open, as at least one is within 4 kJ/mol of zero. They span 9 kJ/mol, or 105% of ωB97M-V's.", "its_parts_kJ_per_mol": {"ωB97M-V electronic energy": 6.7, "spin–orbit shift": 0.0, "PBE0-D3(BJ) zero-point energy": 6.2, "heating to 298 K": -4.7}, "PBE0-D3(BJ)_entropy_at_298_K_J_per_mol_K": 49, "ωB97M-V_Gibbs_energy_at_1_bar_kJ_per_mol": {"298 K": -6, "500 K": -18, "700 K": -31}, "D3(BJ)_dispersion's_part_of_PBE0's_value_kJ_per_mol": 26.9}, "barrier": {"path": "One step, in the reactant's spin, in which one molecule of the co-reactant binds to the centre, and passes a hydrogen to the leaving ligand's donor atom. No other mechanism was searched, and one may be faster. Any complex of the two reactants isn't calculated here. Where a Lewis acid meets a base such as NH3 or H2O, the barrier from their complex can be higher by 100 kJ/mol or more.", "search": "It's the lowest found in 48 tries with the learned potential OrbMol-v2, refined in PBE0-D3(BJ). Only the potential's own saddle, which lies close by, was followed downhill to both sides.", "check_against_measurements": "This kind of step is unchecked, as the check had no such case. A check on 9 measured activation energies (of β-hydride elimination from alkyls of B, Al and Ga, and of the decay of SiH4, Si2H6 and GeH4) missed its marks, as only 5 gave a saddle in PBE0. With ωB97M-V added for such saddles, 9 of the same cases give one, and ωB97M-V is off by a mean of 10 kJ/mol (6.3%), and most on Si2H6, whose saddle lies under its products. Its changes between like molecules are 83% off, and too few are clear for a verdict.", "notes": ["The saddle lies below the separate reactants, which first bind to each other.", "In enthalpy the saddle lies below the separate products, so parting those takes more than this barrier."], "from_the_separate_reactants_to_the_saddle_without_tunnelling": {"enthalpy_at_298_K_kJ_per_mol": {"ωB97M-V": -23.9, "PBE0-D3(BJ)": -23.0, "r²SCAN-D4": -30.8, "ωB97M(2)": -22.5}, "agreement": "The 4 values agree on its sign. They span 8 kJ/mol, or 35% of ωB97M-V's.", "its_parts_kJ_per_mol": {"ωB97M-V electronic energy": -19.3, "spin–orbit shift": 0.5, "PBE0-D3(BJ) zero-point energy": 1.4, "heating to 298 K": -6.5}, "PBE0-D3(BJ)_entropy_at_298_K_J_per_mol_K": -169, "ωB97M-V_Gibbs_energy_at_1_bar_kJ_per_mol": {"298 K": 27, "500 K": 61, "700 K": 94}, "D3(BJ)_dispersion's_part_of_PBE0's_value_kJ_per_mol": -15.7}, "saddle_in_PBE0-D3(BJ)": {"imaginary_wavenumber_cm⁻¹": 836, "breaking": [{"bond": "O–H", "length_Å": 1.237, "order": 0.39}, {"bond": "Ta–O", "length_Å": 2.173, "order": 0.4}], "forming": [{"bond": "O–H", "length_Å": 1.178, "order": 0.43}, {"bond": "Ta–O", "length_Å": 2.195, "order": 0.39}], "moving_hydrogen's_intrinsic_charge_e": 0.37, "centre's_intrinsic_charge_e": 1.81, "atoms_Å": "Ta 0.000 0.000 0.000; C -2.746 1.062 -2.405; C -2.352 -0.389 -2.170; C -2.186 -1.123 -3.493; C -3.401 -1.091 -1.316; O -1.124 -0.424 -1.482; H -3.690 1.121 -2.949; H -1.975 1.579 -2.978; H -2.853 1.581 -1.452; H -3.133 -1.156 -4.036; H -1.854 -2.148 -3.318; H -1.448 -0.628 -4.125; H -3.126 -2.136 -1.160; H -4.378 -1.061 -1.802; H -3.476 -0.606 -0.343; C -1.555 2.413 2.285; C -2.004 0.959 2.269; C -1.499 0.222 3.500; C -3.518 0.870 2.171; O -1.466 0.327 1.123; H -1.978 2.935 3.146; H -0.467 2.467 2.345; H -1.885 2.918 1.376; H -1.830 -0.817 3.478; H -1.881 0.688 4.411; H -0.410 0.242 3.526; H -3.871 1.379 1.272; H -3.834 -0.173 2.126; H -3.988 1.336 3.039; C 1.301 0.826 -3.770; C 2.057 0.064 -2.692; C 3.540 0.400 -2.748; C 1.847 -1.431 -2.837; O 1.581 0.480 -1.412; H 1.475 1.900 -3.673; H 1.628 0.515 -4.764; H 0.232 0.643 -3.679; H 3.694 1.470 -2.593; H 4.083 -0.141 -1.971; H 3.963 0.128 -3.717; H 2.252 -1.783 -3.787; H 2.352 -1.961 -2.027; H 0.785 -1.671 -2.797; C 1.508 -3.770 1.088; C 0.222 -3.162 0.549; C -0.905 -3.302 1.561; C -0.165 -3.807 -0.774; O 0.452 -1.787 0.343; H 1.391 -4.842 1.252; H 2.324 -3.613 0.380; H 1.779 -3.301 2.035; H -1.813 -2.829 1.182; H -1.116 -4.354 1.761; H -0.631 -2.816 2.498; H -1.037 -3.306 -1.195; H -0.402 -4.862 -0.628; H 0.653 -3.733 -1.491; C 2.991 2.294 1.169; C 2.512 0.990 1.796; C 3.460 -0.149 1.443; C 2.408 1.138 3.308; O 1.235 0.689 1.298; H 3.042 2.191 0.085; H 2.304 3.107 1.417; H 3.981 2.564 1.540; H 3.512 -0.267 0.361; H 3.098 -1.084 1.873; H 4.464 0.047 1.827; H 1.707 1.934 3.566; H 2.053 0.208 3.754; H 3.380 1.381 3.743; O 0.013 2.045 -0.798; H 0.986 1.493 -1.326; H 0.304 2.683 -0.145"}}, "rates": {"method": "Transition-state theory for this one path, with no tunnelling or recrossing, for a free precursor molecule in 100 Pa of the co-reactant. It's capped where the step or its reverse would outrun the collisions of hard spheres 5 Å across. Where the two bind by over about 90 kJ/mol, most of the precursor can be held as their complex, and reacts more slowly than this. It's the forward rate alone, in the high-pressure limit, so a small molecule at a reactor's pressure can be far slower, and a surface far faster. The rates aren't checked against measurements, and an error of 10 kJ/mol changes one 8-fold at 300 °C. The methods share their entropies, whose error can be tenfold too, and isn't in the spread.", "200 °C": {"log10_of_the_rate_per_s": {"ωB97M-V": 3.8, "PBE0-D3(BJ)": 3.7, "r²SCAN-D4": 4.6, "ωB97M(2)": 3.6}, "spread_across_methods_in_powers_of_ten": 0.9, "in_ωB97M-V": {"set_by": "the saddle", "ΔH_kJ_per_mol": -24, "log10_of_the_prefactor_of_exp(−ΔH/RT)_per_s": 1.1}}, "300 °C": {"log10_of_the_rate_per_s": {"ωB97M-V": 3.4, "PBE0-D3(BJ)": 3.4, "r²SCAN-D4": 4.1, "ωB97M(2)": 3.3}, "spread_across_methods_in_powers_of_ten": 0.8, "in_ωB97M-V": {"set_by": "the saddle", "ΔH_kJ_per_mol": -24, "log10_of_the_prefactor_of_exp(−ΔH/RT)_per_s": 1.3}}, "400 °C": {"log10_of_the_rate_per_s": {"ωB97M-V": 3.2, "PBE0-D3(BJ)": 3.1, "r²SCAN-D4": 3.7, "ωB97M(2)": 3.1}, "spread_across_methods_in_powers_of_ten": 0.6, "in_ωB97M-V": {"set_by": "the saddle", "ΔH_kJ_per_mol": -23, "log10_of_the_prefactor_of_exp(−ΔH/RT)_per_s": 1.4}}}, "species": [{"species": "Ta(OtBu)5", "name": "pentakis(tert-butoxo)tantalum", "formula": "C20H45O5Ta", "spin": "singlet", "starts_relaxed": {"by the learned potential": 56, "by DFT, until clearly higher": 2}, "in_PBE0-D3(BJ)": {"bonds_to_the_centre": [{"ligand": "OtBu", "count": 2, "distances_Å": {"Ta–O": 1.925}, "bond_order": 0.87, "relaxed_force_constant_N_per_m": 315, "ligand's_intrinsic_charge_e": -0.38}, {"ligand": "OtBu", "count": 2, "distances_Å": {"Ta–O": 1.903}, "bond_order": 0.93, "relaxed_force_constant_N_per_m": 332, "ligand's_intrinsic_charge_e": -0.37}, {"ligand": "OtBu", "count": 1, "distances_Å": {"Ta–O": 1.871}, "bond_order": 0.99, "relaxed_force_constant_N_per_m": 373, "ligand's_intrinsic_charge_e": -0.32}], "angles_degrees": {"O–Ta–O": [87, 88, 91, 92, 94, 114, 119, 127, 174]}, "centre's_charge_e": {"intrinsic": 1.82, "Bader": 3.04}, "dipole_moment_D": 1.06, "highest_filled_level_eV": -7.1, "orbital_gap_eV": 6.84, "zero_point_energy_kJ_per_mol": 1650.9, "entropy_at_298_K_J_per_mol_K": 893, "strongest_harmonic_infrared_bands_[cm⁻¹,km/mol]": [[1023, 1212], [1049, 338], [1213, 551], [1222, 407], [3134, 446]], "atoms_Å": "Ta 0.000 0.000 0.000; C -2.940 0.891 -2.256; C -2.459 -0.540 -2.044; C -2.312 -1.255 -3.381; C -3.444 -1.289 -1.154; O -1.203 -0.517 -1.411; H -3.922 0.901 -2.731; H -2.245 1.440 -2.893; H -3.007 1.404 -1.297; H -3.272 -1.312 -3.897; H -1.941 -2.270 -3.231; H -1.608 -0.726 -4.025; H -3.128 -2.325 -1.023; H -4.442 -1.291 -1.595; H -3.494 -0.811 -0.175; C -1.185 2.974 1.948; C -1.930 1.649 1.907; C -1.688 0.845 3.177; C -3.420 1.886 1.710; O -1.481 0.894 0.794; H -1.537 3.587 2.780; H -0.117 2.800 2.064; H -1.350 3.525 1.020; H -2.221 -0.107 3.122; H -2.046 1.389 4.053; H -0.624 0.644 3.297; H -3.598 2.450 0.793; H -3.950 0.935 1.639; H -3.834 2.451 2.547; C 0.804 1.423 -3.501; C 1.723 0.640 -2.578; C 3.115 1.254 -2.575; C 1.789 -0.824 -2.991; O 1.226 0.731 -1.254; H 0.735 2.461 -3.171; H 1.181 1.408 -4.526; H -0.194 0.988 -3.492; H 3.068 2.296 -2.254; H 3.769 0.712 -1.889; H 3.555 1.218 -3.573; H 2.197 -0.923 -3.999; H 2.433 -1.377 -2.304; H 0.794 -1.268 -2.971; C 1.277 -3.788 1.309; C 0.085 -3.144 0.619; C -1.169 -3.290 1.467; C -0.117 -3.732 -0.768; O 0.374 -1.765 0.494; H 1.118 -4.860 1.432; H 2.182 -3.636 0.718; H 1.429 -3.343 2.293; H -2.013 -2.793 0.987; H -1.420 -4.342 1.608; H -1.013 -2.836 2.447; H -0.932 -3.221 -1.280; H -0.353 -4.796 -0.703; H 0.789 -3.613 -1.364; C 2.892 2.274 1.354; C 2.396 0.946 1.911; C 3.323 -0.187 1.485; C 2.306 1.006 3.430; O 1.106 0.704 1.407; H 2.894 2.242 0.265; H 2.237 3.087 1.673; H 3.904 2.489 1.704; H 3.379 -0.236 0.397; H 2.943 -1.142 1.852; H 4.330 -0.036 1.879; H 1.630 1.804 3.739; H 1.926 0.060 3.822; H 3.287 1.194 3.872"}}, {"species": "H2O", "name": "water", "formula": "H2O", "smiles": "O", "spin": "singlet"}, {"species": "Ta(OH)(OtBu)4", "name": "tetrakis(tert-butoxo)(hydroxo)tantalum", "formula": "C16H37O5Ta", "spin": "singlet", "starts_relaxed": {"by the learned potential": 48, "by DFT, until clearly higher": 2}, "in_PBE0-D3(BJ)": {"bonds_to_the_centre": [{"ligand": "OH", "count": 1, "distances_Å": {"Ta–O": 1.952}, "bond_order": 0.86, "relaxed_force_constant_N_per_m": 316, "ligand's_intrinsic_charge_e": -0.43}, {"ligand": "OtBu", "count": 1, "distances_Å": {"Ta–O": 1.919}, "bond_order": 0.88, "relaxed_force_constant_N_per_m": 326, "ligand's_intrinsic_charge_e": -0.38}, {"ligand": "OtBu", "count": 1, "distances_Å": {"Ta–O": 1.878}, "bond_order": 0.98, "relaxed_force_constant_N_per_m": 373, "ligand's_intrinsic_charge_e": -0.33}, {"ligand": "OtBu", "count": 2, "distances_Å": {"Ta–O": 1.889}, "bond_order": 0.95, "relaxed_force_constant_N_per_m": 357, "ligand's_intrinsic_charge_e": -0.35}], "angles_degrees": {"O–Ta–O": [84, 86, 90, 93, 94, 116, 119, 125, 170]}, "centre's_charge_e": {"intrinsic": 1.82, "Bader": 3.03}, "dipole_moment_D": 1.56, "highest_filled_level_eV": -7.37, "orbital_gap_eV": 7.07, "zero_point_energy_kJ_per_mol": 1357.5, "entropy_at_298_K_J_per_mol_K": 807, "strongest_harmonic_infrared_bands_[cm⁻¹,km/mol]": [[1033, 1130], [1044, 373], [1213, 420], [1224, 454], [3136, 224]], "atoms_Å": "Ta 0.000 0.000 0.000; O -0.873 1.737 -0.182; H -1.829 1.700 -0.230; C -3.691 -2.122 -0.077; C -2.935 -1.074 -0.882; C -3.778 0.190 -1.016; C -2.580 -1.621 -2.258; O -1.748 -0.767 -0.198; H -3.942 -1.737 0.913; H -4.618 -2.403 -0.581; H -3.080 -3.017 0.045; H -4.734 -0.031 -1.494; H -3.983 0.616 -0.032; H -3.264 0.932 -1.631; H -2.028 -0.875 -2.833; H -1.947 -2.504 -2.160; H -3.481 -1.892 -2.811; C -0.265 -3.009 2.097; C -0.166 -1.622 2.715; C -1.515 -1.159 3.240; C 0.881 -1.596 3.817; O 0.270 -0.713 1.717; H -0.583 -3.742 2.840; H -0.986 -3.005 1.279; H 0.706 -3.314 1.703; H -2.243 -1.134 2.430; H -1.429 -0.156 3.662; H -1.878 -1.832 4.018; H 0.608 -2.279 4.624; H 1.853 -1.895 3.421; H 0.970 -0.589 4.227; C 2.871 -1.853 -1.297; C 1.738 -1.437 -2.223; C 1.290 -2.609 -3.082; C 2.150 -0.260 -3.092; O 0.620 -1.056 -1.438; H 3.742 -2.173 -1.872; H 3.161 -1.020 -0.656; H 2.552 -2.684 -0.664; H 2.107 -2.959 -3.715; H 0.457 -2.313 -3.721; H 0.962 -3.435 -2.449; H 2.994 -0.529 -3.730; H 2.439 0.585 -2.467; H 1.319 0.047 -3.729; C 1.920 2.751 1.656; C 2.327 2.204 0.294; C 3.805 1.840 0.284; C 2.012 3.211 -0.803; O 1.595 1.023 0.058; H 0.857 2.995 1.654; H 2.487 3.651 1.898; H 2.105 2.003 2.429; H 4.090 1.428 -0.686; H 4.421 2.720 0.477; H 4.015 1.093 1.052; H 2.309 2.820 -1.778; H 2.551 4.145 -0.631; H 0.942 3.414 -0.823"}}, {"species": "tBuOH", "name": "tert-butanol", "formula": "C4H10O", "smiles": "CC(C)(C)O", "spin": "singlet"}], "run_times": ["search over shapes, conformers and spins, with the learned potential OrbMol-v2, 4 runs (3 to 71 atoms): 13 to 2,508 s each on 4 vCPUs (AMD EPYC).", "PBE0-D3(BJ) relaxations and vibrations, in the DFT code (71 atoms): 134 s on one H200.", "single points in four functionals, with PBE0's charges and bond orders, in the DFT code, 2 runs (71 to 74 atoms): 58 to 60 s each on one H200.", "PBE0-D3(BJ) relaxations and vibrations, in the DFT code, 2 runs (3 to 15 atoms): 7 to 30 s each on 4 vCPUs (AMD EPYC).", "single points in four functionals, with PBE0's charges and bond orders, in the DFT code, 2 runs (3 to 15 atoms): 13 to 38 s each on 4 vCPUs (AMD EPYC).", "PBE0-D3(BJ) relaxations and vibrations, in the DFT code (59 atoms): 1,994 s on 32 vCPUs (AMD EPYC).", "single points in four functionals, with PBE0's charges and bond orders, in the DFT code (59 atoms): 444 s on 32 vCPUs (AMD EPYC).", "PBE0 single points without and with spin–orbit coupling, in the DFT code, 3 runs (59 to 74 atoms): 40 to 86 s each on 32 vCPUs (AMD EPYC).", "PBE0 single points without and with spin–orbit coupling, in the DFT code, 2 runs (3 to 15 atoms): 3 to 5 s each on 4 vCPUs (AMD EPYC).", "search for the saddle point, with the learned potential OrbMol-v2 (74 atoms): 5,900 s on 4 vCPUs (AMD EPYC).", "PBE0-D3(BJ) saddle search and vibrations, in the DFT code (74 atoms): 74 s on one H200."]}